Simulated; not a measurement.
{"formula": "Ge2SbTe4", "space_group": "C2/m", "property": "surface energy and work function", "of": {"face": "(1 0 0)", "termination": "half a plane of Sb, with 2 Te at 1.88 Å beneath it as cut"}, "method": {"name": "r²SCAN+rVV10 on a slab", "program": "dft", "known_error": "In our r²SCAN tests, work functions were 0.2 eV too low on average and up to 0.7 (37 faces of 16 crystals), and five elements' mean surface energies within 21% of measurement; compounds' are untested."}, "notes": ["The surface stress is rough: in our test on one face of a metal, it went from 0.8 to 1.9 N/m with the mesh and the thickness.", "The cut leaves half of one plane on each side, and a face that ends in a whole plane can have very different values.", "The cut breaks 10.3 Sb–Te (3.03 to 3.07 Å) bonds per nm², for the two new faces together.", "The slab is bare and stoichiometric. A learned potential (PET-OMat) chose its cut and starting positions, from which r²SCAN+rVV10 relaxed it. A reconstruction may have been missed, and no other thickness was tried.", "The values leave out spin–orbit coupling."], "caution": "Some of these results are doubtful; see the notes after them.", "structure": {"cell": {"a": 16.068, "b": 4.076, "c": 7.153, "beta": 115.79}, "sites": [["Ge", "4i", 0.2544, 0, 0.282], ["Sb", "2a", 0, 0, 0], ["Te", "4i", 0.1291, 0, 0.4662], ["Te", "4i", 0.3694, 0, 0.04]], "relaxed_in": "r²SCAN+rVV10", "starting_structure": "a calculated one from the Alexandria database", "slab": {"atoms": 28, "thickness_A": 14.5, "surface_cell": {"a": 7.15, "b": 8.15, "gamma": 90.0}}}, "values": {"surface_energy_J_per_m2": 0.29, "work_function_eV": 4.52, "tensile_surface_stress_averaged_over_directions_N_per_m": 0.3, "outer_atoms_move_out_from_slab_middle_A": {"Sb": -0.35}}, "ground_state": {"method": "r²SCAN+rVV10", "program": "dft", "energy_above_hull_meV_per_atom": 87, "magnetic_order": "none"}, "notes_on_the_results": {"notes": ["The atoms of so soft a crystal can stay where the learned potential left them, with forces under the limit, so the outer atoms' moves are unsure."]}, "run_times": {"this_property": ["The learned potential PET-OMat, first guess at the structure, which DFT may not use (7 atoms): 11 s on 4 vCPUs (AMD EPYC).", "The learned potential PET-OMat, screening and relaxations of candidate slabs, 3 runs (at most 112 atoms): from 39 s (1 face) to 3.6 min (15 faces) on 16 vCPUs, summing to 5.2 min.", "r²SCAN+rVV10 relaxation in a fixed cell (14 atoms, 45 k-points, cell with vacuum, 6 steps): 3.5 min on 4 vCPUs (Intel Xeon Platinum 8259CL).", "r²SCAN+rVV10 relaxation in a fixed cell, 4 runs (cell with vacuum): from 44 s (28 atoms, 25 k-points, 7 steps) to 3.0 min (28 atoms, 27 k-points, 9 steps) on 16 vCPUs, summing to 5.8 min.", "r²SCAN+rVV10 single point, 2 runs: 50 s (7 atoms, 1,078 k-points) and 2.0 min (14 atoms, 98 k-points, cell with vacuum) on 4 vCPUs.", "r²SCAN+rVV10 single point, 8 runs: from 35 s to 2.3 min (both of those: 28 atoms, 56 k-points, cell with vacuum) on 16 vCPUs, summing to 8.8 min.", "r²SCAN+rVV10 single point with band energies (28 atoms, 49 k-points, bands at 20 k-points, cell with vacuum): 61 s on 16 vCPUs (AMD EPYC).", "Together these used 6.0 vCPU-hours.", "These runs were for 5 cuts of its faces together."]}}